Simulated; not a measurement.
{"formula": "Mg3(PO4)2", "space_group": "P2_1/c", "property": "Seebeck coefficient against doping and temperature", "of": {"carriers": "holes"}, "method": {"name": "Boltzmann equation at a constant relaxation time, on r²SCAN's bands with spin–orbit coupling", "program": "The DFT code and BoltzTraP2 26.3.1", "known_error": "In our only tests with gaps over 1 eV in r²SCAN, on three oxides and TiCoSb, whose gaps reach 2.2 eV, it fell short of all 14 measured coefficients, typically by a third. Our checks add no k-points between the lines that a note describes, so a value can occasionally be off by several times what they show, above all where many bands cross near an edge, as in a supercell."}, "notes": ["Each mass is that of one parabolic band with as many holes and the same conductivity or Seebeck coefficient.", "The values without an axis are for grains of all orientations side by side. In so low a symmetry the axes are the conductivity's principal ones, which are found anew at each doping and temperature.", "While one sign of carrier conducts, the coefficient depends on how the relaxation time changes with energy, and not on its length. The second set of values has scattering in proportion to the density of states, which in doped crystals missed measurements by more, nearly always falling short, and sometimes had the wrong sign.", "Doping only moves the Fermi level in the static crystal's bands, which is crude at 10²¹ per cm³. Phonon drag and polarons are left out, and whether the crystal can be so doped or so heated isn't calculated.", "The remaining notes are on the crystal's structure and ground state.", "The gap in r²SCAN is typically 20 to 30% too narrow, by our tests."], "caution": "Some of these results are doubtful; see the notes after them.", "structure": {"cell": {"a": 5.899, "b": 4.735, "c": 10.198, "beta": 90.6}, "sites": [["Mg", "2a", 0, 0, 0], ["Mg", "4e", 0.2614, 0.0121, 0.7228], ["P", "4e", 0.2444, 0.5756, 0.903], ["O", "4e", 0.033, 0.7306, 0.8384], ["O", "4e", 0.2249, 0.2454, 0.3957], ["O", "4e", 0.2437, 0.6876, 0.0445], ["O", "4e", 0.442, 0.6911, 0.8231]], "relaxed_in": "r²SCAN", "starting_structure": "a calculated one from the Materials Project"}, "values": {"net_doping_per_cm3": [1e+18, 1e+19, 1e+20, 1e+21], "seebeck_coefficient_microvolt_per_K": {"300 K": [800, 602, 403, 204], "600 K": [835, 637, 438, 237], "900 K": [851, 652, 454, 253]}, "seebeck_coefficient_with_scattering_by_density_of_states_microvolt_per_K": {"300 K": [800, 602, 404, 210], "600 K": [859, 660, 462, 263], "900 K": [875, 676, 478, 277]}, "seebeck_coefficient_by_axis_microvolt_per_K": {"best conducting": {"300 K": [796, 598, 400, 200], "600 K": [828, 630, 431, 229], "900 K": [840, 642, 443, 241]}, "second": {"300 K": [794, 595, 397, 199], "600 K": [838, 640, 441, 241], "900 K": [858, 659, 460, 260]}, "third": {"300 K": [843, 644, 445, 243], "600 K": [872, 674, 475, 273], "900 K": [894, 696, 497, 297]}}, "conductivity_over_relaxation_time_1e18_per_ohm_m_s": {"300 K": [0.0038, 0.038, 0.38, 3.7], "600 K": [0.0033, 0.033, 0.33, 3.2], "900 K": [0.0028, 0.028, 0.28, 2.7]}, "conductivity_over_relaxation_time_by_axis_1e18_per_ohm_m_s": {"best conducting": {"300 K": [0.0085, 0.085, 0.84, 8.2], "600 K": [0.007, 0.07, 0.69, 6.7], "900 K": [0.0057, 0.057, 0.57, 5.5]}, "second": {"300 K": [0.0019, 0.019, 0.19, 1.8], "600 K": [0.0016, 0.016, 0.16, 1.6], "900 K": [0.0014, 0.014, 0.14, 1.4]}, "third": {"300 K": [0.001, 0.01, 0.1, 1.1], "600 K": [0.0012, 0.012, 0.12, 1.2], "900 K": [0.0012, 0.012, 0.12, 1.2]}}, "fermi_level_below_the_valence_band_top_eV": {"300 K": [-0.18, -0.13, -0.07, 0.0], "600 K": [-0.41, -0.29, -0.17, -0.05], "900 K": [-0.65, -0.47, -0.29, -0.1]}, "conductivity_mass_in_electron_masses": {"300 K": [7.4, 7.4, 7.4, 7.6], "600 K": [8.6, 8.6, 8.7, 8.9], "900 K": [10, 10, 10, 10]}, "seebeck_mass_in_electron_masses": {"300 K": [11, 11, 11, 9.9], "600 K": [7.0, 7.0, 7.0, 6.6], "900 K": [5.3, 5.3, 5.3, 5.0]}, "highest_power_factor_over_relaxation_time_1e10_W_per_m_K2_s": {"300 K": 15, "600 K": 18, "900 K": 17}, "doping_at_that_power_factor_per_cm3": {"300 K": 1e+21, "600 K": 1e+21, "900 K": 1e+21}, "seebeck_coefficient_at_that_power_factor_microvolt_per_K": {"300 K": 204, "600 K": 237, "900 K": 253}, "gap_of_these_bands_eV": 6.17}, "ground_state": {"method": "r²SCAN", "program": "dft", "energy_above_hull_meV_per_atom": 0, "magnetic_order": "none"}, "notes_on_the_results": {"notes": ["The holes are so heavy that they may hop rather than move in bands, which the calculation assumes.", "The bands have a gap of 6.17 eV, against a gap of 6.17 eV without spin–orbit coupling.", "Within 0.3 eV of their top, the valence bands have maxima at Γ (one valley) and at the zone-boundary point k = (0, 0.5, 0) (one valley, 0.02 eV lower). Here k is in the reciprocal axes of the conventional cell. Valleys with a barrier of under 15 meV between them count as one. Where two bands cross, the interpolation can make the crossing look like a valley.", "The sums count the calculated bands' states within 1.2 eV of the band edges, with BoltzTraP2's limit on the Fermi function's argument (fd._FD_XMAX) set to 60. For the second set, our script finds the mean squared velocity at each energy in bins of 0.005 meV, on up to eight randomly shifted k-meshes.", "BoltzTraP2 interpolated the bands from 834 k-points that symmetry leaves distinct, and misses further points near the edges by about 1 meV. The crystal's lattice planes lie up to 10.2 Å apart, so each k-point near a band edge was put on a line of 16 across the zone, at right angles to those planes. As a check, the sums were repeated with lines of half as many, and with a Fourier series that is smoother from one line to the next, each time with other random shifts. That changes the given tables of Seebeck coefficients and conductivities by 3% or less, with a coefficient's size taken as at least 86 μV/K and at most 500.", "The highest power factor is sought among the dopings of 10¹⁷ to 10²¹ per cm³ that give the coefficient the carriers' own sign, and leave the Fermi level within 0.5 eV of the gap. At 300, 600 and 900 K it is still rising at one of those limits."]}, "run_times": {"this_property": ["r²SCAN+SOC single point with band energies, 3 runs (26 atoms, 36 k-points): from 26 s (bands at 42 k-points) to 51 s (bands at 106 k-points) on 16 vCPUs (AMD EPYC), summing to 1.8 min.", "r²SCAN+SOC single point with band energies, 3 runs (26 atoms, 36 k-points, bands at 226 k-points): 9.4 to 18 min each on 16 vCPUs (Intel Xeon), summing to 38 min.", "BoltzTraP2, band interpolation and Boltzmann transport, 3 runs (26 atoms, 15 bands): from 39 s (424 irreducible k-points) to 52 s (834 irreducible k-points) on 4 vCPUs (AMD EPYC), summing to 2.3 min.", "BoltzTraP2, band interpolation and search for valleys (26 atoms, 15 bands, 162 irreducible k-points): 3 s on 4 vCPUs (AMD EPYC).", "Together these used 11 vCPU-hours."]}}